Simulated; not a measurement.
{"formula": "Pt7Zn3", "space_group": "C2/m", "property": "plasma frequency and Fermi velocity", "method": {"name": "r²SCAN", "program": "The DFT code and BoltzTraP2 26.3.1", "known_error": "In our tests on 28 metals, its plasma frequencies missed the measured ones by 13% in the median and were mostly too high, most of all in the magnets Fe and FeSn, at 1.7 and 2.6 times the measured."}, "notes": ["BoltzTraP2 interpolated the bands from 3032 irreducible k-points. The sums over the Fermi surface are at 300 K, without spin–orbit coupling. The plasma frequency is Drude's, unscreened. All electrons are taken to have one mean free path λ, which isn't calculated. Correlations that make electrons heavier are left out."], "values": {"plasma_frequency_eV": 3.85, "rms_fermi_velocity_1e5_m_per_s": 3.65, "resistivity_times_mean_free_path_1e-16_ohm_m2": 13.9, "lowest_plasma_frequency_eV": 3.37, "highest_plasma_frequency_eV": 4.34, "resistivity_times_mean_free_path_along_best_axis_1e-16_ohm_m2": 10.9, "resistivity_times_mean_free_path_along_worst_axis_1e-16_ohm_m2": 17.8}, "structure": {"cell": {"a": 14.013, "b": 3.935, "c": 5.494, "beta": 104.07}, "sites": [["Pt", "2a", 0, 0, 0], ["Pt", "4i", 0.2026, 0, 0.6108], ["Pt", "4i", 0.3947, 0, 0.1904], ["Pt", "4i", 0.4017, 0, 0.6926], ["Zn", "2c", 0, 0, 0.5], ["Zn", "4i", 0.1966, 0, 0.1065]], "relaxed_in": "r²SCAN", "starting_structure": "a calculated one from the Alexandria database"}, "ground_state": {"method": "r²SCAN", "program": "dft", "energy_above_hull_meV_per_atom": 7, "magnetic_order": "none"}, "notes_on_the_results": {"notes": ["The plasma frequency is 4.34 eV at 18° from c, 3.80 along b and 3.37 at 18° from the normal to the bc plane, with a root mean square of 3.85. On their own k-mesh, these sums have 0.63 states per eV and atom at the Fermi level.", "The resistivity times λ is 10.9 × 10⁻¹⁶ Ω m² at 14° from c, 14.6 along b and 17.8 at 14° from the normal to the bc plane, with a harmonic mean of 13.9."]}, "run_times": {"this_property": ["r²SCAN single point with band energies, 9 runs (10 atoms, 336 k-points): from 13 s (bands at 164 k-points) to 25 s (bands at 1,011 k-points) on 16 vCPUs (AMD EPYC), summing to 3.0 min.", "BoltzTraP2, band interpolation and Boltzmann transport, 4 runs (10 atoms, 7 bands): from 5 s (164 irreducible k-points) to 39 s (3,032 irreducible k-points) on 4 vCPUs (AMD EPYC), summing to 57 s.", "Together these used 52 vCPU-minutes."]}}